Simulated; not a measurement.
{"formula": "La2IrCu", "space_group": "Amm2", "property": "Mössbauer parameters", "of": {"nucleus": "193Ir"}, "method": {"name": "r²SCAN", "program": "dft", "known_error": "These runs use's own PAW data, which differ from the ground state's."}, "notes": ["Spin–orbit coupling is left out, which can move the gradients at and beside Ir. In our tests it moved some heavy elements' by next to nothing, and Bi's in Bi₂Se₃ by over half."], "caution": "The crystal's structure or ground state is in some doubt; see the notes after the results.", "structure": {"cell": {"a": 4.478, "b": 4.049, "c": 10.751}, "sites": [["La", "2a", 0, 0, 0], ["La", "2b", 0.5, 0, 0.2736], ["Ir", "2a", 0, 0, 0.7156], ["Cu", "2b", 0.5, 0, 0.5664]], "relaxed_in": "r²SCAN", "starting_structure": "a calculated one from the Open Quantum Materials Database"}, "values": {"sites": {"Ir": {"isomer_shift_mm_per_s": 2.29, "quadrupole_splitting_mm_per_s": -2.79, "Vzz_1e21_V_per_m2": -16.5, "asymmetry": 0.79, "Vzz_axis": "along a"}}}, "ground_state": {"method": "r²SCAN", "program": "dft", "energy_above_hull_meV_per_atom": 39, "magnetic_order": "none"}, "notes_on_the_results": {"notes": ["The parameters are for atoms at rest. Velocities are for the γ ray of 73 keV. The splitting has the sign of eQVzz, for the ground level's tabulated quadrupole moment Q of +751 mb (Stone, IAEA, INDC(NDS)-0833, 2021).", "By Löwdin's projections in the DFT code, Ir's d orbitals hold 8.17 electrons, and dxy + dx²−y² − (dxz + dyz)/2 − dz² is +0.02, with z along the axis of Vzz. These counts move charge from anions to cations, so they compare only between sites with like neighbours, and to about 0.03 electron. A positive imbalance makes Vzz more positive, but uneven p orbitals, which aren't counted, often outweigh it.", "The isomer shift is against Ir metal, from the density at the nucleus by a straight line that is fitted to the measured shifts of 7 sites. So few sites make the known error itself unsure, and five of them are complex ions, which we calculated in salts of our own choice.", "The remaining notes are on the crystal's structure and ground state.", "Another structure of this formula, one from OQMD in space group P2_1/m, lies 37 meV per atom below the crystal."]}, "run_times": {"this_property": ["r²SCAN single point with electric field gradients (4 atoms, 10,584 k-points): 1.7 min on 16 vCPUs (Intel Xeon).", "r²SCAN single point with electric field gradients on a coarser k-mesh as a check (4 atoms, 4,200 k-points): 2.6 min on 4 vCPUs (Intel Xeon).", "r²SCAN single point (4 atoms, 2,112 k-points): 96 s on 4 vCPUs (Intel Xeon).", "Together these used 43 vCPU-minutes."]}}